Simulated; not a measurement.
{"formula": "Hf2ZrAlN", "space_group": "Cmcm", "property": "relaxed structure and formation energy", "method": {"name": "r²SCAN", "program": "dft", "known_error": "On compounds other than oxides and halides in our tests, it missed measured formation enthalpies by 0.06 eV per atom and volumes by 1.6% on average. Its competing phases and elements may have used any of our builds. Put on one zero, their energies agreed within 0.13 meV per atom in nine of ten, but about one magnetic run in fifty ended in another state."}, "notes": ["A learned potential took the relaxation's first steps, and DFT finished it. No distortion of lower symmetry was looked for, except any that an order of spins or orbitals brings, so the crystal may be unstable against one.", "The values with spin–orbit coupling rest on a further run, with no atom moved. All the others leave it out.", "The hull is built from a list of measured and predicted phases of these elements, in the same method. Most of those were relaxed by a learned potential and then loosely by DFT, which in a few left the potential's cell as it was.", "In our tests the cohesive energies of 22 transition metals missed by 0.4 eV per atom on average, and a compound carries its elements' errors in proportion.", "The states at the Fermi level are averaged over about 0.1 eV.", "The formation energy is relative to hcp Hf, ω-Zr (lower in r²SCAN than its usual form), fcc Al and N₂ molecules.", "Our list of phases has no other structure of this formula, so none was compared."], "values": {"formation_energy_eV_per_atom": -1.065, "energy_above_hull_meV_per_atom": 1, "cohesive_energy_eV_per_atom": 6.42, "band_gap_eV": 0.0, "states_at_fermi_level_per_eV_per_atom": 0.47, "unenhanced_sommerfeld_coefficient_mJ_per_K2_per_mol_of_atoms": 1.11, "density_g_per_cm3": 9.62, "volume_Å3_per_atom": 16.89, "magnetic_order": "none", "formation_energy_with_spin_orbit_eV_per_atom": -1.067, "band_gap_with_spin_orbit_eV": 0.0, "states_at_fermi_level_with_spin_orbit_per_eV_per_atom": 0.47, "dimensions_of_bonding": 3, "is_polar": false, "nearest_neighbours_Å": {"Hf–N": 2.24, "Zr–N": 2.29, "Zr–Al": 2.86}, "neighbours": {"Hf": "2 N at 2.24 Å (96° apart), 3 Al (2 at 2.87 and 1 at 2.94 Å), 5 Hf (1 at 3.00, 2 at 3.30 and 2 at 3.32 Å) and 4 Zr (2 at 3.18 and 2 at 3.23 Å)", "Zr": "2 N at 2.29 Å (155° apart), 3 Al (2 at 2.86 and 1 at 3.34 Å), 8 Hf (4 at 3.18 and 4 at 3.23 Å) and 2 Zr at 3.32 Å", "Al": "3 Zr (2 at 2.86 and 1 at 3.34 Å), 6 Hf (4 at 2.87 and 2 at 2.94 Å) and 2 Al at 3.32 Å", "N": "4 Hf at 2.24 Å and 2 Zr at 2.29 Å [NHf₄Zr₂ octahedron, angles 84 to 96°]"}, "lowest_mixture_of_other_formulas": [{"formula": "Hf3AlN", "space_group": "Cmcm", "share_of_atoms": 0.667, "formation_energy_eV_per_atom": -1.051, "structure_is_from": "the Materials Project"}, {"formula": "Zr3AlN", "space_group": "Cmcm", "share_of_atoms": 0.333, "formation_energy_eV_per_atom": -1.095, "structure_is_from": "the Materials Project"}], "energy_above_that_mixture_meV_per_atom": 1}, "structure": {"cell": {"a": 3.324, "b": 11.343, "c": 8.96}, "sites": [["Hf", "8f", 0, 0.3716, 0.0405], ["Zr", "4c", 0, 0.0437, 0.25], ["Al", "4c", 0, 0.7491, 0.25], ["N", "4a", 0, 0, 0]], "relaxed_in": "r²SCAN", "before_relaxation": {"source": "a calculated one, made by putting other elements into a structure from the Materials Project or the Crystallography Open Database and relaxing it with the learned potential PET-OMat", "space_group": "Cmcm", "cell": {"a": 3.298, "b": 11.416, "c": 9.037}, "sites": [["Hf", "8f", 0, 0.372, 0.0395], ["Zr", "4c", 0, 0.0419, 0.25], ["Al", "4c", 0, 0.7478, 0.25], ["N", "4a", 0, 0, 0]]}}, "notes_on_the_results": {"notes": ["No lower state came from starting with parallel spins."]}, "run_times": {"relaxation_and_ground_state": ["r²SCAN single point, 5 runs (10 atoms): from 12 s (81 k-points, spin-polarised) to 39 s (180 k-points, spin-polarised, light settings) on 4 vCPUs, summing to 1.8 min.", "r²SCAN relaxation (10 atoms, 288 k-points, 5 steps): 34 s on 4 vCPUs (Intel Xeon Platinum 8375C).", "r²SCAN single point with band energies (10 atoms, 288 k-points, bands at 238 k-points): 82 s on 4 vCPUs (Intel Xeon Platinum 8259CL).", "r²SCAN single point with density of states (10 atoms, 108 k-points, 864-point k-mesh for the density of states): 22 s on 4 vCPUs (Intel Xeon 6975P-C).", "r²SCAN+SOC single point with density of states (10 atoms, 108 k-points, 864-point k-mesh for the density of states): 4 s on one H100 GPU.", "Together these used 16 vCPU-minutes and 4 s of an H100."]}}